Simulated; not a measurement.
{"formula": "Sm2BiHO", "space_group": "I-4m2", "property": "relaxed structure and formation energy", "method": {"name": "r²SCAN", "program": "our DFT code", "known_error": "On compounds of trivalent lanthanides with 4f in the core in our tests, it missed measured volumes by 1.5% and five formation enthalpies by 0.1 eV per atom on average. Its competing phases and elements may have used any of our builds. Put on one zero, their energies agreed within 0.13 meV per atom in nine of ten, but about one magnetic run in fifty ended in another state."}, "notes": ["A learned potential took the relaxation's first steps, and DFT finished it. No distortion of lower symmetry was looked for, except any that an order of spins or orbitals brings, so the crystal may be unstable against one.", "The values with spin–orbit coupling rest on a further run, with no atom moved. All the others leave it out. In our tests on six compounds, our DFT code and VASP differed by 0.01 eV per atom on average in the coupling's effect on the formation energy. The coupling's change in the states at the Fermi level is from a coarse mesh of k-points, which in our tests left it up to 0.06 per eV per atom off.", "The hull is built from a list of measured and predicted phases of these elements, in the same method. Most of those were relaxed by a learned potential and then loosely by DFT, which in a few left the potential's cell as it was.", "The formation energy leaves out zero-point energy, which matters with so much hydrogen.", "Our list of phases has no other structure of this formula, so none was compared.", "Sm is calculated as trivalent, with its 4f electrons held in the core, so their moment and levels are left out. Its PAW file is pslibrary's, regenerated with an added f projector that was set by agreement with VASP.", "Its values with spin–orbit coupling are our DFT code's without it, plus the changes that VASP finds in r²SCAN, since our DFT code can't add it with our PAW files that hold 4f electrons in the core."], "caution": "Some of these results are doubtful; see the notes after them.", "structure": {"cell": {"a": 3.981, "c": 12.457}, "sites": [["Sm", "4e", 0, 0, 0.3473], ["Bi", "2a", 0, 0, 0], ["O", "2c", 0, 0.5, 0.25], ["H", "2d", 0, 0.5, 0.75]], "relaxed_in": "r²SCAN", "before_relaxation": {"source": "a calculated one from the Alexandria database", "space_group": "I-4m2", "cell": {"a": 4.003, "c": 12.545}, "sites": [["Sm", "4e", 0, 0, 0.3464], ["Bi", "2a", 0, 0, 0], ["O", "2c", 0, 0.5, 0.25], ["H", "2d", 0, 0.5, 0.75]]}}, "values": {"formation_energy_eV_per_atom": -1.913, "energy_above_hull_meV_per_atom": 9, "band_gap_eV": 0.0, "states_at_fermi_level_per_eV_per_atom": 0.13, "unenhanced_sommerfeld_coefficient_mJ_per_K2_per_mol_of_atoms": 0.3, "density_g_per_cm3": 8.86, "volume_Å3_per_atom": 19.74, "magnetic_order_without_4f_moments": "none", "formation_energy_with_spin_orbit_eV_per_atom": -1.898, "band_gap_with_spin_orbit_eV": 0.0, "states_at_fermi_level_with_spin_orbit_per_eV_per_atom": 0.11, "dimensions_of_bonding": 3, "is_polar": false, "nearest_neighbours_Å": {"Sm–H": 2.33, "Sm–O": 2.33, "Sm–Bi": 3.4}, "neighbours": {"Sm": "2 O at 2.33 Å (O–Sm–O 117°), 2 H at 2.33 Å, 4 Bi at 3.40 Å and 5 Sm (4 at 3.72 and 1 at 3.80 Å)", "Bi": "8 Sm at 3.40 Å", "O": "4 Sm at 2.33 Å", "H": "4 Sm at 2.33 Å"}, "shortest_distances_of_other_pairs_Å": {"Bi–Bi": 3.98}, "lowest_mixture_of_other_formulas": [{"formula": "SmHO", "space_group": "F-43m", "share_of_atoms": 0.6, "formation_energy_eV_per_atom": -2.416, "structure_is_from": "OQMD"}, {"formula": "SmBi", "space_group": "Fm-3m", "share_of_atoms": 0.4, "formation_energy_eV_per_atom": -1.179, "structure_is_from": "the Materials Project"}], "energy_above_that_mixture_meV_per_atom": 9}, "notes_on_the_results": {"notes": ["The states at the Fermi level are averaged over about 0.1 eV. Its bands overlap so little that this average may be what gives it most of them, so they and the Sommerfeld coefficient are only rough.", "Through its 2 O and 2 H, Sm shares edges with 4 Sm, and corners with 4 Sm (Sm–H/O–Sm 117°). That count leaves out Bi.", "The formation energy is relative to rhombohedral Sm (with weak antiferromagnetic 5d moments in r²SCAN; another order or stacking of that metal may lie slightly lower), rhombohedral Bi, O₂ molecules and H₂ molecules.", "Formation energies here have false steps from one lanthanide to the next. In our tests against measurement, and relative to La₂O₃, the sesquioxides in plain r²SCAN are bound too weakly by 0.4 eV for each Pr, 0.25 for Nd and 0.1 for Sm, and too strongly for Tb to Tm. The steps are smaller in alloys. The energy above the hull mostly cancels these steps. These calculations overstate the lanthanides' contraction.", "No lower state came from starting with parallel spins.", "It has no gap, as the valence and conduction bands overlap, by at least 0.17 eV.", "In VASP's r²SCAN it has no gap with spin–orbit coupling, as the valence and conduction bands overlap by at least 0.06 eV. Without it there is none, as they overlap by at least 0.17 eV. The two overlaps come from different k-points, so a change in them needn't all be the coupling's.", "Its bands, in r²SCAN, touch or overlap only slightly, and that functional can close a real gap.", "In r²SCAN the crystal came out without moments, but a metal with much Sm can have a lower state with weak 5d moments, as the element has. Its formation energy, and any height above the hull, would then be slightly too high."]}, "run_times": {"relaxation_and_ground_state": ["The learned potential PET-OMat, first guess at the structure, which DFT may not use (5 atoms): 7 s on 4 vCPUs (Intel Xeon).", "Our DFT code, r²SCAN single point, 5 runs (5 atoms): from 7 s (400 k-points, light settings) to 13 s (972 k-points) on 4 vCPUs (Intel Xeon), summing to 50 s.", "Our DFT code, r²SCAN relaxation (5 atoms, 400 k-points, 5 steps): 20 s on 4 vCPUs (Intel Xeon).", "Our DFT code, r²SCAN single point with band energies, 3 runs (5 atoms, 512 k-points): from 10 s (bands at 6 k-points) to 21 s (bands at 210 k-points) on 4 vCPUs (Intel Xeon), summing to 43 s.", "Our DFT code, r²SCAN single point with band energies (5 atoms, 512 k-points, bands at 627 k-points): 11 s on 16 vCPUs (Intel Xeon)."]}}